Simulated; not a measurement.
{"series": "Water molecules in amorphous Ga–Zn oxides", "what_changes": "Zn's share of the cations, and the rate of cooling where the members' names differ in it", "about": "These values are gathered from the members' own records, and the series may have further members that aren't given here. A pair of members is compared in the methods that have both. The methods disagree on it if two put it in opposite orders, each by more than any stated margin, and it's otherwise too close to tell if one is within that margin. Signs are counted likewise. A percentage is null where the mean size is within the margin. Agreement between methods doesn't show that they're right.", "quantities": [{"quantity": "the mean over sites of the formation energy at charge 0, as two hydroxyls, in eV", "methods_and_checks": ["Plane-wave PAW DFT in our DFT code, in periodic amorphous cells of about 72 metal atoms that a learned potential quenched and r²SCAN relaxed. r²SCAN found the structures, and the hybrids are single points there. DD-PBE0 has 1/ε∞ of exact exchange, and HISS is a double range-separated hybrid. Each site is an O that was chosen beside its cell's widest void. \"HSE06, relaxed\" is no single point, but has each structure converged again in HSE06. At each charge DFT relaxed starting structures about the site. Where a first round of those gave a form of the wanted sort, with an even number of electrons, a learned potential proposed more. The lowest form of that sort was taken, which needn't be the lowest in the cell. Where hops were searched, it then settled, step by step, into any lower minimum that it reaches with its charge kept, either over less than 0.2 eV or, if that minimum is no hop away, by a way no higher than its lowest hop. The film wasn't annealed about it. Only the neutral molecule was searched, whole or split into two hydroxyls. For those, each H in turn was also tried on every O within 6 Å of the chosen one, so they needn't be neighbours. The first starts lay within about 3.5 Å of the chosen O, and were followed wherever they relaxed to. No dispersion correction was added, which would lower a molecule's energy in the film. Its turning and rattling are treated as harmonic vibrations, which is crude in a wide void. A formation energy counts from the free molecule at rest. A site that has no such form, as one that traps nothing, has no value. Two sites that lead to one form count once. The methods share their sites, so they can agree on a difference that is only the sites' scatter. At 30 sites of ten such defects in three compositions, r²SCAN's search was repeated with up to twice the starts and other random shakes. Of their 55 forms, 51 kept their energy within 0.05 eV. The other four differed by 0.3 to 0.5 eV (20 to 35% of r²SCAN's mean gap), two each way, so a search can miss a lower form. In cells four times as large, relaxed again in r²SCAN at the lower cutoff and with no new search, 55 formation energies moved by 0.13 eV, and 39 levels by 0.12 (root mean squares; both about 9% of that gap). Those of charged added O, of two holes and of two trapped electrons moved by up to 0.5. At the same structures, 16 r²SCAN levels differed in VASP by 0.04 eV, and 47 formation energies by 0.08 (root mean squares; 3 and 6% of that gap). No energy or level of this defect in an amorphous film was compared with a measurement, so those and their trends with composition are unchecked. In crystals, the enthalpies of making Zn(OH)₂, GaOOH and In(OH)₃ from their metals' oxides and water vapour were compared with measured ones, at 298 K and with r²SCAN's harmonic modes. HSE06's were 20% off (0.14 eV for each H₂O; a root mean square), within our bar of 0.2 eV, DD-PBE0's 19%, HISS's 18% and r²SCAN's 6%. HSE06's changes between metals were off by 97% of the measured changes (0.2 eV), which misses our bar of 50%, mostly as it binds GaOOH's water too weakly. The other hybrids' were about as far off, and r²SCAN's by 25%."], "members": [{"member": "In:Ga:Zn = 0:1:0, cooled at 10 K/ps", "note": "Over 8 of 8 sites, with a standard error of about 0.18.", "r²SCAN": -1.06, "HSE06": -0.76, "DD-PBE0": -0.84, "HISS": -0.95, "HSE06, relaxed": -0.76}, {"member": "In:Ga:Zn = 0:5:1, cooled at 10 K/ps", "note": "Over 8 of 8 sites, with a standard error of about 0.14.", "r²SCAN": -0.63, "HSE06": -0.29, "DD-PBE0": -0.34, "HISS": -0.39, "HSE06, relaxed": -0.29}, {"member": "In:Ga:Zn = 0:2:1, cooled at 10 K/ps", "note": "Over 8 of 8 sites, with a standard error of about 0.13.", "r²SCAN": -1.03, "HSE06": -0.72, "DD-PBE0": -0.76, "HISS": -0.8, "HSE06, relaxed": -0.72}, {"member": "In:Ga:Zn = 0:1:1, cooled at 10 K/ps", "note": "Over 8 of 8 sites, with a standard error of about 0.16.", "r²SCAN": -1.0, "HSE06": -0.69, "DD-PBE0": -0.76, "HISS": -0.85, "HSE06, relaxed": -0.69}, {"member": "In:Ga:Zn = 0:1:2, cooled at 30 K/ps", "note": "Over 7 of 7 sites, with a standard error of about 0.14.", "r²SCAN": -1.4, "HSE06": -1.12, "DD-PBE0": -1.17, "HISS": -1.25, "HSE06, relaxed": -1.12}, {"member": "In:Ga:Zn = 0:1:5, cooled at 30 K/ps", "note": "Over 7 of 7 sites, with a standard error of about 0.12.", "r²SCAN": -1.57, "HSE06": -1.3, "DD-PBE0": -1.34, "HISS": -1.45, "HSE06, relaxed": -1.29}], "agreement": {"margin": 0.26, "all methods": {"on_each_member's_sign": {"agree": 6, "disagree": 0}, "on_each_pair's_order": {"agree": 11, "disagree": 0, "too_close_to_tell": 4}}, "HSE06 against r²SCAN": {"on_each_member's_sign": {"agree": 6, "disagree": 0}, "on_each_pair's_order": {"agree": 11, "disagree": 0, "too_close_to_tell": 4}, "mean_difference": 0.302, "mean_absolute_difference_as_percent_of_the_mean_size": 27.1, "mean_absolute_difference_in_changes_between_members_as_percent_of_their_mean_size": 7.6}, "DD-PBE0 against r²SCAN": {"on_each_member's_sign": {"agree": 6, "disagree": 0}, "on_each_pair's_order": {"agree": 11, "disagree": 0, "too_close_to_tell": 4}, "mean_difference": 0.247, "mean_absolute_difference_as_percent_of_the_mean_size": 22.1, "mean_absolute_difference_in_changes_between_members_as_percent_of_their_mean_size": 8.1}, "HISS against r²SCAN": {"on_each_member's_sign": {"agree": 6, "disagree": 0}, "on_each_pair's_order": {"agree": 11, "disagree": 0, "too_close_to_tell": 4}, "mean_difference": 0.167, "mean_absolute_difference_as_percent_of_the_mean_size": 14.9, "mean_absolute_difference_in_changes_between_members_as_percent_of_their_mean_size": 16.5}, "HSE06, relaxed against r²SCAN": {"on_each_member's_sign": {"agree": 6, "disagree": 0}, "on_each_pair's_order": {"agree": 11, "disagree": 0, "too_close_to_tell": 4}, "mean_difference": 0.303, "mean_absolute_difference_as_percent_of_the_mean_size": 27.2, "mean_absolute_difference_in_changes_between_members_as_percent_of_their_mean_size": 6.7}}}, {"quantity": "the mean over sites of the formation energy at charge 0, as a whole molecule, in eV", "methods_and_checks": ["Plane-wave PAW DFT in our DFT code, in periodic amorphous cells of about 72 metal atoms that a learned potential quenched and r²SCAN relaxed. r²SCAN found the structures, and the hybrids are single points there. DD-PBE0 has 1/ε∞ of exact exchange, and HISS is a double range-separated hybrid. Each site is an O that was chosen beside its cell's widest void. \"HSE06, relaxed\" is no single point, but has each structure converged again in HSE06. At each charge DFT relaxed starting structures about the site. Where a first round of those gave a form of the wanted sort, with an even number of electrons, a learned potential proposed more. The lowest form of that sort was taken, which needn't be the lowest in the cell. Where hops were searched, it then settled, step by step, into any lower minimum that it reaches with its charge kept, either over less than 0.2 eV or, if that minimum is no hop away, by a way no higher than its lowest hop. The film wasn't annealed about it. Only the neutral molecule was searched, whole or split into two hydroxyls. For those, each H in turn was also tried on every O within 6 Å of the chosen one, so they needn't be neighbours. The first starts lay within about 3.5 Å of the chosen O, and were followed wherever they relaxed to. No dispersion correction was added, which would lower a molecule's energy in the film. Its turning and rattling are treated as harmonic vibrations, which is crude in a wide void. A formation energy counts from the free molecule at rest. A site that has no such form, as one that traps nothing, has no value. Two sites that lead to one form count once. The methods share their sites, so they can agree on a difference that is only the sites' scatter. At 30 sites of ten such defects in three compositions, r²SCAN's search was repeated with up to twice the starts and other random shakes. Of their 55 forms, 51 kept their energy within 0.05 eV. The other four differed by 0.3 to 0.5 eV (20 to 35% of r²SCAN's mean gap), two each way, so a search can miss a lower form. In cells four times as large, relaxed again in r²SCAN at the lower cutoff and with no new search, 55 formation energies moved by 0.13 eV, and 39 levels by 0.12 (root mean squares; both about 9% of that gap). Those of charged added O, of two holes and of two trapped electrons moved by up to 0.5. At the same structures, 16 r²SCAN levels differed in VASP by 0.04 eV, and 47 formation energies by 0.08 (root mean squares; 3 and 6% of that gap). No energy or level of this defect in an amorphous film was compared with a measurement, so those and their trends with composition are unchecked. In crystals, the enthalpies of making Zn(OH)₂, GaOOH and In(OH)₃ from their metals' oxides and water vapour were compared with measured ones, at 298 K and with r²SCAN's harmonic modes. HSE06's were 20% off (0.14 eV for each H₂O; a root mean square), within our bar of 0.2 eV, DD-PBE0's 19%, HISS's 18% and r²SCAN's 6%. HSE06's changes between metals were off by 97% of the measured changes (0.2 eV), which misses our bar of 50%, mostly as it binds GaOOH's water too weakly. The other hybrids' were about as far off, and r²SCAN's by 25%."], "members": [{"member": "In:Ga:Zn = 0:1:0, cooled at 10 K/ps", "note": "Over 8 of 8 sites, with a standard error of about 0.15.", "r²SCAN": -0.64, "HSE06": -0.34, "DD-PBE0": -0.37, "HISS": -0.42, "HSE06, relaxed": -0.33}, {"member": "In:Ga:Zn = 0:5:1, cooled at 10 K/ps", "note": "Over 8 of 8 sites, with a standard error of about 0.15.", "r²SCAN": -0.59, "HSE06": -0.28, "DD-PBE0": -0.33, "HISS": -0.4, "HSE06, relaxed": -0.28}, {"member": "In:Ga:Zn = 0:2:1, cooled at 10 K/ps", "note": "Over 8 of 8 sites, with a standard error of about 0.05.", "r²SCAN": -0.82, "HSE06": -0.49, "DD-PBE0": -0.51, "HISS": -0.52, "HSE06, relaxed": -0.49}, {"member": "In:Ga:Zn = 0:1:1, cooled at 10 K/ps", "note": "Over 8 of 8 sites, with a standard error of about 0.07.", "r²SCAN": -0.66, "HSE06": -0.34, "DD-PBE0": -0.38, "HISS": -0.44, "HSE06, relaxed": -0.34}, {"member": "In:Ga:Zn = 0:1:2, cooled at 30 K/ps", "note": "Over 7 of 7 sites, with a standard error of about 0.10.", "r²SCAN": -0.98, "HSE06": -0.69, "DD-PBE0": -0.71, "HISS": -0.74, "HSE06, relaxed": -0.69}, {"member": "In:Ga:Zn = 0:1:5, cooled at 30 K/ps", "note": "Over 6 of 7 sites, with a standard error of about 0.11.", "r²SCAN": -0.88, "HSE06": -0.56, "DD-PBE0": -0.59, "HISS": -0.66, "HSE06, relaxed": -0.56}], "agreement": {"margin": 0.22, "all methods": {"on_each_member's_sign": {"agree": 6, "disagree": 0}, "on_each_pair's_order": {"agree": 4, "disagree": 0, "too_close_to_tell": 11}}, "HSE06 against r²SCAN": {"on_each_member's_sign": {"agree": 6, "disagree": 0}, "on_each_pair's_order": {"agree": 4, "disagree": 0, "too_close_to_tell": 11}, "mean_difference": 0.312, "mean_absolute_difference_as_percent_of_the_mean_size": 40.9, "mean_absolute_difference_in_changes_between_members_as_percent_of_their_mean_size": null}, "DD-PBE0 against r²SCAN": {"on_each_member's_sign": {"agree": 6, "disagree": 0}, "on_each_pair's_order": {"agree": 4, "disagree": 0, "too_close_to_tell": 11}, "mean_difference": 0.28, "mean_absolute_difference_as_percent_of_the_mean_size": 36.8, "mean_absolute_difference_in_changes_between_members_as_percent_of_their_mean_size": null}, "HISS against r²SCAN": {"on_each_member's_sign": {"agree": 6, "disagree": 0}, "on_each_pair's_order": {"agree": 5, "disagree": 0, "too_close_to_tell": 10}, "mean_difference": 0.232, "mean_absolute_difference_as_percent_of_the_mean_size": 30.4, "mean_absolute_difference_in_changes_between_members_as_percent_of_their_mean_size": null}, "HSE06, relaxed against r²SCAN": {"on_each_member's_sign": {"agree": 6, "disagree": 0}, "on_each_pair's_order": {"agree": 5, "disagree": 0, "too_close_to_tell": 10}, "mean_difference": 0.313, "mean_absolute_difference_as_percent_of_the_mean_size": 41.1, "mean_absolute_difference_in_changes_between_members_as_percent_of_their_mean_size": null}}}, {"quantity": "the mean over sites of the energy of the lowest two hydroxyls over the lowest whole molecule's, in eV", "methods_and_checks": ["Plane-wave PAW DFT in our DFT code, in periodic amorphous cells of about 72 metal atoms that a learned potential quenched and r²SCAN relaxed. r²SCAN found the structures, and the hybrids are single points there. DD-PBE0 has 1/ε∞ of exact exchange, and HISS is a double range-separated hybrid. Each site is an O that was chosen beside its cell's widest void. \"HSE06, relaxed\" is no single point, but has each structure converged again in HSE06. At each charge DFT relaxed starting structures about the site. Where a first round of those gave a form of the wanted sort, with an even number of electrons, a learned potential proposed more. The lowest form of that sort was taken, which needn't be the lowest in the cell. Where hops were searched, it then settled, step by step, into any lower minimum that it reaches with its charge kept, either over less than 0.2 eV or, if that minimum is no hop away, by a way no higher than its lowest hop. The film wasn't annealed about it. Only the neutral molecule was searched, whole or split into two hydroxyls. For those, each H in turn was also tried on every O within 6 Å of the chosen one, so they needn't be neighbours. The first starts lay within about 3.5 Å of the chosen O, and were followed wherever they relaxed to. No dispersion correction was added, which would lower a molecule's energy in the film. Its turning and rattling are treated as harmonic vibrations, which is crude in a wide void. A formation energy counts from the free molecule at rest. A site that has no such form, as one that traps nothing, has no value. Two sites that lead to one form count once. The methods share their sites, so they can agree on a difference that is only the sites' scatter. At 30 sites of ten such defects in three compositions, r²SCAN's search was repeated with up to twice the starts and other random shakes. Of their 55 forms, 51 kept their energy within 0.05 eV. The other four differed by 0.3 to 0.5 eV (20 to 35% of r²SCAN's mean gap), two each way, so a search can miss a lower form. In cells four times as large, relaxed again in r²SCAN at the lower cutoff and with no new search, 55 formation energies moved by 0.13 eV, and 39 levels by 0.12 (root mean squares; both about 9% of that gap). Those of charged added O, of two holes and of two trapped electrons moved by up to 0.5. At the same structures, 16 r²SCAN levels differed in VASP by 0.04 eV, and 47 formation energies by 0.08 (root mean squares; 3 and 6% of that gap). No energy or level of this defect in an amorphous film was compared with a measurement, so those and their trends with composition are unchecked. In crystals, the enthalpies of making Zn(OH)₂, GaOOH and In(OH)₃ from their metals' oxides and water vapour were compared with measured ones, at 298 K and with r²SCAN's harmonic modes. HSE06's were 20% off (0.14 eV for each H₂O; a root mean square), within our bar of 0.2 eV, DD-PBE0's 19%, HISS's 18% and r²SCAN's 6%. HSE06's changes between metals were off by 97% of the measured changes (0.2 eV), which misses our bar of 50%, mostly as it binds GaOOH's water too weakly. The other hybrids' were about as far off, and r²SCAN's by 25%."], "members": [{"member": "In:Ga:Zn = 0:1:0, cooled at 10 K/ps", "note": "Over 8 of 8 sites, with a standard error of about 0.12.", "r²SCAN": -0.42, "HSE06": -0.43, "DD-PBE0": -0.46, "HISS": -0.53, "HSE06, relaxed": -0.42}, {"member": "In:Ga:Zn = 0:5:1, cooled at 10 K/ps", "note": "Over 8 of 8 sites, with a standard error of about 0.10.", "r²SCAN": -0.04, "HSE06": -0.01, "DD-PBE0": -0.01, "HISS": 0.01, "HSE06, relaxed": -0.01}, {"member": "In:Ga:Zn = 0:2:1, cooled at 10 K/ps", "note": "Over 8 of 8 sites, with a standard error of about 0.14.", "r²SCAN": -0.21, "HSE06": -0.23, "DD-PBE0": -0.25, "HISS": -0.28, "HSE06, relaxed": -0.23}, {"member": "In:Ga:Zn = 0:1:1, cooled at 10 K/ps", "note": "Over 8 of 8 sites, with a standard error of about 0.11.", "r²SCAN": -0.34, "HSE06": -0.35, "DD-PBE0": -0.37, "HISS": -0.41, "HSE06, relaxed": -0.35}, {"member": "In:Ga:Zn = 0:1:2, cooled at 30 K/ps", "note": "Over 7 of 7 sites, with a standard error of about 0.09.", "r²SCAN": -0.42, "HSE06": -0.43, "DD-PBE0": -0.47, "HISS": -0.51, "HSE06, relaxed": -0.43}, {"member": "In:Ga:Zn = 0:1:5, cooled at 30 K/ps", "note": "Over 6 of 7 sites, with a standard error of about 0.21.", "r²SCAN": -0.68, "HSE06": -0.72, "DD-PBE0": -0.74, "HISS": -0.77, "HSE06, relaxed": -0.72}], "agreement": {"margin": 0.3, "all methods": {"on_each_member's_sign": {"agree": 4, "disagree": 0, "too_close_to_tell": 2}, "on_each_pair's_order": {"agree": 5, "disagree": 0, "too_close_to_tell": 10}}, "HSE06 against r²SCAN": {"on_each_member's_sign": {"agree": 4, "disagree": 0, "too_close_to_tell": 2}, "on_each_pair's_order": {"agree": 5, "disagree": 0, "too_close_to_tell": 10}, "mean_difference": -0.01, "mean_absolute_difference_as_percent_of_the_mean_size": 5.7, "mean_absolute_difference_in_changes_between_members_as_percent_of_their_mean_size": null}, "DD-PBE0 against r²SCAN": {"on_each_member's_sign": {"agree": 4, "disagree": 0, "too_close_to_tell": 2}, "on_each_pair's_order": {"agree": 5, "disagree": 0, "too_close_to_tell": 10}, "mean_difference": -0.0317, "mean_absolute_difference_as_percent_of_the_mean_size": 11.8, "mean_absolute_difference_in_changes_between_members_as_percent_of_their_mean_size": null}, "HISS against r²SCAN": {"on_each_member's_sign": {"agree": 4, "disagree": 0, "too_close_to_tell": 2}, "on_each_pair's_order": {"agree": 5, "disagree": 0, "too_close_to_tell": 10}, "mean_difference": -0.0633, "mean_absolute_difference_as_percent_of_the_mean_size": 22.7, "mean_absolute_difference_in_changes_between_members_as_percent_of_their_mean_size": null}, "HSE06, relaxed against r²SCAN": {"on_each_member's_sign": {"agree": 4, "disagree": 0, "too_close_to_tell": 2}, "on_each_pair's_order": {"agree": 5, "disagree": 0, "too_close_to_tell": 10}, "mean_difference": -0.00833, "mean_absolute_difference_as_percent_of_the_mean_size": 5.2, "mean_absolute_difference_in_changes_between_members_as_percent_of_their_mean_size": null}}}]}